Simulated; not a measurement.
{"formula": "Ga2O3", "space_group": "C2/m", "property": "point defect", "of": {"defect": "In on Ga's site", "site": ["Ga", "4i", 0.3413, 0, 0.1855]}, "method": {"name": "HSE06 supercell at one k-point, with the atoms relaxed from where r²SCAN left them after a search in PBEsol, and corrected for its size, with r²SCAN's changes of energy in a larger supercell of 160 atoms", "program": "VASP 6.6.1, with our DFT code for the band gap and the permittivities, and pydefect 0.10.1 for the correction", "known_error": "This sort of defect wasn't checked systematically, but donors' levels deeper than 0.1 eV were 0.3 eV from measured ones on average, and anion vacancies' 0.5 eV; those tests had no larger supercell and no relaxation in the hybrid. This method failed a later check on impurities of many sorts, though it would have passed without the cases in Ge. It missed 11 of 52 measured levels, and we allowed at most a fifth. With each missed one put at a band edge, it was off by 17% of the gap on average, and a guess of mid-gap by 24%. That leaves out 54 more, which it hadn't settled or hadn't been run for. Of the 33 in hosts other than Ge it missed 2, and was off by 9%, against that guess's 24%."}, "notes": ["An electron that might trap itself beside it wasn't sought. An element's sites are numbered in the order in which the structure lists them.", "The remaining notes are on the crystal's structure and ground state.", "The gap in r²SCAN is typically 20 to 30% too narrow, by our tests."], "caution": "Some of these results are doubtful; see the notes after them.", "values": {"stable_charges": null, "transition_levels": null}, "structure": {"cell": {"a": 12.255, "b": 3.039, "c": 5.808, "beta": 103.81}, "sites": [["Ga", "4i", 0.0905, 0, 0.2948], ["Ga", "4i", 0.3413, 0, 0.1855], ["O", "4i", 0.1642, 0, 0.6092], ["O", "4i", 0.1733, 0, 0.0635], ["O", "4i", 0.4963, 0, 0.7562]], "relaxed_in": "r²SCAN", "starting_structure": "a measured one from the Crystallography Open Database"}, "ground_state": {"method": "r²SCAN", "program": "our DFT code", "energy_above_hull_meV_per_atom": 0, "magnetic_order": "none"}, "notes_on_the_results": {"notes": ["Charges from +2 to −2 were calculated, in a supercell of 80 atoms whose images lie 9.5 Å apart. There, at one mean-value k-point, away from Γ, VASP relaxed 57 defect structures with PBEsol, and then, with r²SCAN, the best at each charge that the defect held. A relaxation stops, often at its first step in the second functional, once it is predicted to gain under 4 meV more in the first or 8 meV in the second, and that gain is counted. One that runs out of steps may have up to 50 meV left. The size correction (after Kumagai and Oba) uses a static permittivity of 10.0 to 12.4 by axis. Each of two sites of Ga had its own search through the charges. The numbers here are for the site Ga2, on which the defect costs least in r²SCAN, to within 0.1 eV, in mid-gap.", "VASP then relaxed the perfect cell and three of the defect's structures in HSE06, on the same lattice. The perfect cell's atoms moved by up to 0.01 Å, which gained 0.03 eV, and the defect's structures were given the same moves beforehand. The valence-band top is the perfect cell's highest level, moved by r²SCAN's step from its k-point to the true top. The gap of 4.21 eV is HSE06's by our DFT code on r²SCAN's structure, plus the 0.03 eV by which relaxing widened it at the cell's k-point.", "With r²SCAN, VASP also relaxed the states that are stable or nearly so in a larger supercell, of 160 atoms whose images lie 12.2 Å apart, and corrected them likewise. That changed their energies by −0.01 eV at +1 and −0.02 eV at 0. HSE06 wasn't run in that cell, and its energies at those charges are given the same changes.", "Its levels in HSE06 aren't settled, since the study in r²SCAN, with self-interaction taken out, traps a hole on it, and the hybrid binds it less than that study does, and by under 0.6 eV if at all, starting from a structure from that study.", "Counting from the valence-band top, the study from r²SCAN's energies, in HSE06's gap of 4.18 eV on r²SCAN's structure, has (+1/0) at 0.65 eV. That study's energy at a charge of +1 isn't plain r²SCAN's, whose self-interaction tends to spread a carrier. The trapped hole's energy is taken from its orbital, as calculated in the same structure without that carrier. Not all of that study's levels are settled.", "These further numbers aren't settled. By HSE06's own states, at +2, +1 and 0, (+1/0) lies 0.23 eV above the valence-band top."]}, "run_times": {"this_property": ["Our DFT code, r²SCAN single point (10 atoms, 96 k-points): 14 s on 4 vCPUs (Intel Xeon).", "Our DFT code, HSE06 single point with band energies (10 atoms, 72 k-points, bands at 5 k-points): 32 s on 16 vCPUs (Intel Xeon).", "Our DFT code, r²SCAN single point with band energies (10 atoms, 200 k-points, bands at 4 k-points): 5 s on 4 vCPUs (Intel Xeon).", "Our DFT code, r²SCAN DFPT Γ-point phonons, permittivity and Born charges with their ground state (10 atoms, 96 k-points, 96-point k-mesh for the density and further k-points of its own for the field's response): 20 s on 16 vCPUs (Intel Xeon).", "pydefect, finite-size charge corrections, 66 runs: 2 to 4 s each on 4 vCPUs, summing to 2.7 min.", "Its runs, timed or not, include those on the perfect crystal, and the semilocal search for the defect's structures."]}}